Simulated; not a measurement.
{"formula": "CaMn2Sb2", "space_group": "P-3m1", "property": "effective masses", "method": {"name": "r²SCAN+rVV10 without spin–orbit coupling or phonons, as the bare bands' conductivity masses, averaged over each edge's carriers at 300 K", "program": "The DFT code and BoltzTraP2 26.3.1", "known_error": "We have no test on magnets, whose masses depend strongly on the functional."}, "notes": ["A carrier's mass is the harmonic mean over directions.", "The distance to the next band is the least at one k-point, among the states within 0.1 eV of the edge.", "Spin–orbit coupling on its heavy atoms can change the masses markedly.", "Spin–orbit coupling splits a degenerate valence top, and can make the holes' density-of-states mass lighter.", "The moments are held in their order, which a real crystal may have lost at 300 K. Another order, even of nearly the same energy, can halve or double a heavy mass.", "The remaining notes are on the crystal's structure and ground state.", "A non-collinear magnetic order, of which none was calculated, may be lower.", "Without a U, the gap in r²SCAN+rVV10 of a compound with moments on an open d shell can be several times too narrow.", "With spin–orbit coupling a gap in r²SCAN+rVV10 is usually too narrow, so it needn't be nearer the real one than the gap without.", "r²SCAN+rVV10 can choose the wrong magnetic order, or give one to a crystal that really has none."], "caution": "Some of these results are doubtful; see the notes after them.", "structure": {"cell": {"a": 4.499, "c": 7.406}, "sites": [["Ca", "1a", 0, 0, 0], ["Mn", "2d", "1/3", "2/3", 0.3807], ["Sb", "2d", "1/3", "2/3", 0.7467]], "relaxed_in": "r²SCAN+rVV10", "starting_structure": "a calculated one from the Materials Project"}, "values": {"electron_mass_mₑ": 0.89, "electron_masses_by_direction_mₑ": {"in the ab plane": 0.77, "along c": 1.3}, "electron_density_of_states_mass_mₑ": 2.7, "effective_density_of_conduction_states_at_300_K_per_cm3": 1.1e+20, "conduction_bottom_at": "M", "distance_to_the_next_conduction_band_of_its_spin_eV": 0.65, "hole_mass_mₑ": 0.41, "hole_masses_by_direction_mₑ": {"in the ab plane": 0.31, "along c": 1.2}, "hole_density_of_states_mass_mₑ": 0.78, "effective_density_of_valence_states_at_300_K_per_cm3": 1.7e+19, "valence_top_at": "Γ", "distance_to_the_next_valence_band_of_its_spin_eV": 0.0}, "ground_state": {"method": "r²SCAN+rVV10", "program": "dft", "energy_above_hull_meV_per_atom": 0, "magnetic_order": "antiferromagnetic"}, "notes_on_the_results": {"notes": ["Two bands of one spin meet at the valence top.", "The gap of these bands, 0.37 eV, is well under HSE06's, 0.87, so their edges may be other states than the real ones, or have other shapes.", "The real crystal may be a metal, without these band edges."]}, "run_times": {"this_property": ["r²SCAN+rVV10 single point with band energies (5 atoms, 384 k-points, bands at 54 k-points, spin-polarised): 23 s on 4 vCPUs (AMD EPYC).", "r²SCAN+rVV10 single point with band energies, 5 runs (5 atoms, 384 k-points, spin-polarised): from 13 s (bands at 252 k-points) to 24 s (bands at 320 k-points) on 16 vCPUs (AMD EPYC), summing to 79 s.", "BoltzTraP2, band interpolation and Boltzmann transport (5 atoms, 6 bands, 769 irreducible k-points): 38 s on 4 vCPUs (AMD EPYC).", "Together these used 25 vCPU-minutes."]}}